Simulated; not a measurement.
{"formula": "Na4BrCl3", "space_group": "Pm-3m", "property": "relaxed structure and formation energy", "method": {"name": "r²SCAN", "program": "dft", "known_error": "On oxides and halides in our tests, it missed measured formation enthalpies by 0.07 eV per atom and volumes by 1% on average. Its competing phases and elements may have used any of our builds. Put on one zero, their energies agreed within 0.13 meV per atom in nine of ten, but about one magnetic run in fifty ended in another state."}, "notes": ["A learned potential took the relaxation's first steps, and DFT finished it. No distortion of lower symmetry was looked for, except any that an order of spins or orbitals brings, so the crystal may be unstable against one.", "The hull is built from a list of measured and predicted phases of these elements, in the same method. Most of those were relaxed by a learned potential and then loosely by DFT, which in a few left the potential's cell as it was.", "A label such as Na1 counts that element's sites, in the structure's order.", "The formation energy is relative to bcc Na, solid Br₂ and Cl₂ molecules.", "The gap of a halide in r²SCAN is typically 25 to 35% too narrow, by our tests."], "values": {"formation_energy_eV_per_atom": -2.015, "energy_above_hull_meV_per_atom": 10, "cohesive_energy_eV_per_atom": 3.21, "band_gap_eV": 5.66, "gap_is_direct": true, "least_direct_gap_eV": 5.66, "density_g_per_cm3": 2.49, "volume_Å3_per_atom": 23.18, "magnetic_order": "none", "dimensions_of_bonding": 3, "is_polar": false, "nearest_neighbours_Å": {"Na–Br": 2.85, "Na–Cl": 2.85}, "neighbours": {"Na1": "6 Cl at 2.85 Å [NaCl₆ octahedron]", "Na2": "2 Br at 2.85 Å and 4 Cl at 2.85 Å [NaBr₂Cl₄ octahedron]", "Br": "6 Na at 2.85 Å", "Cl": "6 Na at 2.85 Å"}, "lowest_mixture_of_other_formulas": [{"formula": "NaCl", "space_group": "Fm-3m", "share_of_atoms": 0.75, "formation_energy_eV_per_atom": -2.098, "structure_is_from": "the Materials Project"}, {"formula": "NaBr", "space_group": "Fm-3m", "share_of_atoms": 0.25, "formation_energy_eV_per_atom": -1.807, "structure_is_from": "the Materials Project"}], "energy_above_that_mixture_meV_per_atom": 10}, "structure": {"cell": {"a": 5.702}, "sites": [["Na", "1a", 0, 0, 0], ["Na", "3c", 0, 0.5, 0.5], ["Br", "1b", 0.5, 0.5, 0.5], ["Cl", "3d", 0.5, 0, 0]], "relaxed_in": "r²SCAN", "before_relaxation": {"source": "a calculated one from the Alexandria database", "space_group": "Pm-3m", "cell": {"a": 5.781}, "sites": [["Na", "1a", 0, 0, 0], ["Na", "3c", 0, 0.5, 0.5], ["Br", "1b", 0.5, 0.5, 0.5], ["Cl", "3d", 0.5, 0, 0]]}}, "notes_on_the_results": {"notes": ["Through its 6 Cl, Na1 shares edges with 12 Na, and corners with 6 Na (Na–Cl–Na 180°). Through its 2 Br and 4 Cl, Na2 shares edges with 12 Na, and corners with 6 Na (Na–Br/Cl–Na 180°).", "Another structure of this formula, one from Alexandria in space group P2/c, lies 5 meV per atom below the crystal, which counts as a tie, and has nearly the same volume.", "No moments survive from a start with parallel spins.", "The band gap is direct, at Γ."]}, "run_times": {"relaxation_and_ground_state": ["The learned potential PET-MAD, first guess at the structure, which DFT may not use (8 atoms): 13 s on 4 vCPUs (AMD EPYC).", "r²SCAN single point, 2 runs (8 atoms): 8 s (54 k-points, spin-polarised) and 8 s (256 k-points) on 4 vCPUs (Intel Xeon).", "r²SCAN relaxation (8 atoms, 54 k-points, 4 steps): 8 s on 4 vCPUs (Intel Xeon).", "r²SCAN single point with band energies, 2 runs (8 atoms, 54 k-points): 6 s (bands at 2 k-points) and 10 s (bands at 28 k-points) on 4 vCPUs (Intel Xeon).", "Together these used 3.5 vCPU-minutes."]}}